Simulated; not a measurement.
{"material": "amorphous SiO₂/largely crystalline HfO₂ with an oxide layer of 75% Ti and 25% Nb", "family": "dipole layers between amorphous silica and largely crystalline hafnia", "design": {"dopant": "Ti", "codopant": "Nb", "share": 25}, "added_cations_1e14_per_cm2": {"Nb": 1.81, "Ti": 5.44}, "method": "Learned potentials made this structure. NEP89 quenched the two films, and PET-MAD relaxed them, and then, with every mass set to 25 u, melted the middle of the stack at 5000 K, held it at 3200 K for 4.5 ps, cooled it to 1400 K in 9 ps and then to 100 K, and relaxed it. r²SCAN at 500 eV (PAW, Γ point, dipole correction) then relaxed it for up to 12 steps, towards 0.12 eV/Å. Atoms tagged 0 stayed where the potentials put them, and those tagged 2 moved as one body. The undoped stacks' and crystalline oxides' values were calculated beforehand in the DFT code, with the same PAW files. A threshold shift is the vacuum step of a blank, which is the same stack with a layer of HfO₂, less this stack's.", "check_against_measurements": "This method missed its check: for six elements, differences between mean shifts were 0.32 V off, where 0.25 was allowed and predicting no change gives 0.44. That supports a large change's direction, and not its size. The other quantities are unchecked. No measured shift was compared for Nb. Measured with Ti alone, in other stacks: about +0.25 V for 1 nm of its oxide (Maeng et al., Applied Physics Letters 96, 082905, 2010).", "limits": "There is no silicon channel, gate metal or fixed charge, and the layer was put at the interface by hand. The potentials have no explicit long-range electrostatics. PET-MAD's energies favour large dipoles more than r²SCAN's do, so it probably exaggerates differences between layers. The slab's free faces can set its gap. The melt's height is fixed by an assumed volume for each oxide, which the added thickness mostly repeats.", "note": "This is one small glass. Its step scatters from glass to glass by 0.6 to 1.2 V, depending on the layer, so only the mean of many is a prediction. A state's shares are as the DFT code divides it among the atoms, and another division would give other shares.", "zero_of_the_shifts": "The blank only adds HfO₂ to HfO₂, which should shift nothing, yet its vacuum step lies 0.26 ± 0.05 V from that of the stack with no layer, for an unknown cause. So the zero of these shifts is unsure by about that much, and those from the blank were mostly more negative than the measured ones. This layer's mean shift is negative from the blank and positive from the stack with no layer, so the calculation doesn't show which way it moves a threshold.", "threshold_shift_of_all_cells_V": {"mean": -0.107, "standard_error": 0.066, "cells": 125, "mean_from_the_stack_with_no_layer": 0.155}, "r2SCAN": {"vacuum_step_hafnia_less_silica_eV": -1.021, "slab_gap_eV": 3.061, "highest_filled_state_shares": {"Si": 0.0, "O": 0.94, "Hf": 0.05, "Ti": 0.0, "Nb": 0.0}, "lowest_empty_state_shares": {"Si": 0.01, "O": 0.21, "Hf": 0.02, "Ti": 0.74, "Nb": 0.01}, "threshold_shift_V": 0.4, "largest_force_left_eV_per_angstrom": 0.1, "dopants": {"Nb": {"effective_coordination_number": 5.48, "oxygen_bond_angstrom": 1.963, "share_of_its_oxygens_on_Si": 0.2, "share_of_its_oxygens_on_Hf": 0.6}, "Ti": {"effective_coordination_number": 4.55, "oxygen_bond_angstrom": 1.885, "share_of_its_oxygens_on_Si": 0.36, "share_of_its_oxygens_on_Hf": 0.52}}, "Si_O_Si_bridges": 41, "oxygens_on_one_Si": 14, "O_O_bonds": 0}, "structure_from_the_learned_potentials": {"cell_angstrom": [10.5, 10.5, 30.0], "elements": "Si O O Si Si O O O O Si O O O Si O Si O Si O O O O Si O Si Si Si Si O O Si O O O Si Si Si Si O O O O Si O O O Si O O O O O O O O Si O O O O O O O O O Si O Si O Si O Si O O O Hf O O Hf O Hf Hf Hf O O Hf Hf O Hf O O O Hf O Hf O O O O O Hf Hf O O Hf O Hf O O O O O O Hf Hf O O Hf O O O O O Hf O Hf O O O Hf O Hf O O O Hf Hf O O Hf O O O O O O O Ti Ti Ti Nb O O Ti O O Ti Nb O O O O Ti O O O O O O", "tags": "0111101011101010110111000111001100110100100001010011111111011110001000012122112121212112222112111121222122111121111221221211222222122112121121211111111111111111111111111", "positions_angstrom": [[6.169, 8.598, 8.86], [0.779, 0.183, 11.903], [9.641, 3.163, 10.01], [9.852, 10.168, 11.338], [1.225, 1.469, 17.079], [3.147, 6.063, 7.1], [2.789, 4.943, 11.184], [7.966, 6.501, 6.357], [5.379, 7.955, 10.115], [7.163, 10.115, 13.013], [7.068, 5.187, 15.895], [3.481, 0.656, 8.52], [8.374, 6.293, 13.725], [1.668, 5.991, 7.791], [6.202, 9.175, 12.178], [1.436, 3.488, 6.491], [1.802, 8.782, 13.673], [1.949, 0.999, 12.716], [7.749, 8.847, 9.051], [1.871, 2.558, 12.169], [5.323, 0.962, 10.509], [1.525, 7.16, 11.762], [9.06, 3.06, 6.837], [9.16, 4.525, 7.482], [2.323, 1.757, 8.708], [9.484, 4.05, 11.337], [7.732, 6.217, 12.235], [1.562, 5.933, 10.751], [2.502, 4.258, 5.478], [5.231, 5.897, 5.7], [8.851, 7.904, 9.794], [6.398, 1.175, 12.788], [0.892, 1.212, 9.23], [1.892, 6.64, 9.27], [5.403, 7.844, 11.715], [8.208, 8.709, 17.73], [6.396, 6.218, 6.844], [2.509, 7.558, 12.953], [6.425, 4.864, 7.782], [9.197, 1.808, 7.87], [9.28, 3.081, 12.661], [5.918, 7.503, 7.7], [6.14, 3.351, 7.205], [2.119, 2.193, 7.156], [5.834, 2.175, 8.274], [2.931, 2.831, 9.751], [3.899, 4.96, 6.128], [3.941, 7.924, 12.324], [10.445, 3.09, 5.897], [4.702, 3.563, 6.456], [9.519, 5.488, 16.905], [2.741, 6.34, 14.022], [0.198, 5.114, 11.096], [1.127, 8.431, 18.573], [6.128, 6.514, 12.283], [4.881, 1.398, 11.971], [4.924, 2.082, 15.691], [9.114, 0.703, 10.331], [7.493, 2.953, 6.322], [4.451, 2.967, 11.934], [8.263, 7.334, 11.182], [10.048, 8.844, 10.395], [1.778, 0.814, 14.296], [9.209, 6.753, 8.688], [0.376, 6.528, 6.87], [5.028, 0.92, 8.939], [3.539, 0.574, 12.371], [9.854, 1.72, 9.353], [5.696, 10.062, 8.439], [9.309, 6.097, 7.24], [1.32, 4.409, 7.851], [2.993, 3.353, 11.291], [7.407, 10.174, 22.704], [9.993, 7.614, 15.698], [2.153, 2.438, 24.47], [5.658, 3.81, 22.994], [6.467, 3.845, 13.672], [0.439, 6.037, 18.915], [3.909, 6.394, 24.097], [2.106, 8.855, 20.839], [2.157, 3.808, 22.996], [5.756, 9.111, 15.873], [9.156, 9.06, 22.997], [2.223, 0.975, 20.629], [5.66, 5.248, 24.52], [7.69, 2.058, 20.451], [0.297, 7.565, 20.366], [7.406, 7.648, 22.513], [0.409, 6.395, 24.097], [0.404, 7.647, 22.512], [9.157, 7.69, 24.47], [3.963, 8.872, 18.909], [2.241, 10.042, 19.088], [5.659, 10.498, 24.52], [2.142, 4.872, 19.209], [2.164, 6.298, 20.638], [7.361, 5.609, 18.944], [9.109, 3.56, 20.832], [2.154, 7.688, 24.472], [7.712, 2.305, 15.292], [2.156, 9.059, 22.998], [7.409, 6.395, 24.096], [3.902, 7.647, 22.514], [7.1, 8.704, 18.957], [0.407, 1.146, 24.094], [0.407, 10.173, 22.706], [0.438, 2.132, 20.392], [1.909, 10.49, 16.837], [7.486, 7.916, 16.472], [9.2, 6.151, 20.615], [0.403, 2.397, 22.51], [5.549, 8.885, 20.872], [0.779, 1.047, 18.62], [9.26, 4.814, 19.018], [7.525, 7.283, 20.449], [9.157, 10.498, 24.52], [3.9, 2.397, 22.511], [5.533, 4.813, 19.19], [0.409, 4.924, 22.707], [2.158, 10.497, 24.521], [2.217, 3.53, 20.877], [5.654, 2.44, 24.466], [3.937, 6.001, 18.813], [3.902, 7.419, 20.408], [2.16, 5.247, 24.522], [3.908, 1.146, 24.095], [9.154, 2.44, 24.466], [3.907, 4.923, 22.707], [5.655, 7.689, 24.468], [9.157, 3.811, 22.994], [5.745, 3.499, 17.524], [7.408, 1.146, 24.093], [3.906, 10.173, 22.707], [5.893, 0.989, 20.19], [5.686, 3.514, 20.761], [5.656, 9.061, 22.996], [3.906, 2.136, 20.434], [7.403, 2.399, 22.51], [2.106, 7.935, 16.165], [8.574, 1.614, 16.944], [9.158, 5.248, 24.52], [9.147, 8.66, 20.918], [7.408, 4.926, 22.704], [5.649, 6.338, 20.658], [9.26, 0.979, 20.504], [4.106, 9.75, 15.005], [8.708, 10.113, 12.536], [2.36, 9.717, 15.142], [8.423, 6.361, 15.631], [4.186, 2.272, 17.279], [0.518, 7.126, 17.13], [10.374, 1.894, 16.321], [8.072, 4.85, 11.421], [5.525, 9.918, 19.221], [9.343, 7.764, 18.338], [5.927, 10.287, 17.412], [5.881, 3.81, 15.6], [3.308, 6.289, 15.818], [8.646, 10.207, 17.345], [4.276, 4.672, 15.613], [1.94, 5.598, 17.03], [3.907, 0.902, 18.662], [7.66, 2.66, 13.504], [4.799, 7.338, 16.089], [2.393, 2.56, 16.905], [3.761, 3.471, 18.928], [7.06, 9.849, 14.567], [8.217, 2.766, 18.526], [0.468, 3.583, 18.978]]}, "structure_after_r2SCAN": {"cell_angstrom": [10.5, 10.5, 30.0], "elements": "Si O O Si Si O O O O Si O O O Si O Si O Si O O O O Si O Si Si Si Si O O Si O O O Si Si Si Si O O O O Si O O O Si O O O O O O O O Si O O O O O O O O O Si O Si O Si O Si O O O Hf O O Hf O Hf Hf Hf O O Hf Hf O Hf O O O Hf O Hf O O O O O Hf Hf O O Hf O Hf O O O O O O Hf Hf O O Hf O O O O O Hf O Hf O O O Hf O Hf O O O Hf Hf O O Hf O O O O O O O Ti Ti Ti Nb O O Ti O O Ti Nb O O O O Ti O O O O O O", "tags": "0111101011101010110111000111001100110100100001010011111111011110001000012122112121212112222112111121222122111121111221221211222222122112121121211111111111111111111111111", "positions_angstrom": [[6.169, 8.598, 8.86], [0.824, 0.226, 11.887], [9.674, 3.182, 10.011], [9.903, 10.189, 11.327], [1.41, 1.726, 17.114], [3.147, 6.063, 7.1], [2.809, 4.986, 11.174], [7.966, 6.501, 6.357], [5.443, 7.934, 10.136], [7.226, 10.224, 12.97], [7.246, 5.447, 15.905], [3.481, 0.656, 8.52], [8.554, 6.425, 13.725], [1.668, 5.991, 7.791], [6.272, 9.281, 12.137], [1.436, 3.488, 6.491], [1.946, 8.941, 13.668], [1.974, 1.072, 12.709], [7.749, 8.847, 9.051], [1.891, 2.613, 12.129], [5.323, 0.992, 10.505], [1.6, 7.216, 11.793], [9.06, 3.06, 6.837], [9.16, 4.525, 7.482], [2.323, 1.757, 8.708], [9.517, 4.1, 11.322], [7.831, 6.295, 12.277], [1.59, 5.989, 10.774], [2.502, 4.258, 5.478], [5.231, 5.897, 5.7], [8.876, 7.93, 9.779], [6.459, 1.284, 12.741], [0.892, 1.212, 9.23], [1.892, 6.64, 9.27], [5.492, 7.915, 11.74], [8.387, 8.963, 17.709], [6.396, 6.218, 6.844], [2.596, 7.68, 12.959], [6.425, 4.864, 7.782], [9.197, 1.808, 7.87], [9.34, 3.136, 12.651], [5.918, 7.503, 7.7], [6.14, 3.351, 7.205], [2.119, 2.193, 7.156], [5.834, 2.175, 8.274], [2.939, 2.856, 9.723], [3.899, 4.96, 6.128], [4.021, 8.029, 12.313], [10.445, 3.09, 5.897], [4.702, 3.563, 6.456], [9.724, 5.744, 16.908], [2.86, 6.509, 14.071], [0.213, 5.188, 11.102], [1.315, 8.713, 18.595], [6.235, 6.634, 12.397], [4.916, 1.475, 11.961], [5.115, 2.318, 15.713], [9.121, 0.717, 10.34], [7.493, 2.953, 6.322], [4.487, 3.04, 11.894], [8.325, 7.382, 11.184], [10.087, 8.882, 10.354], [1.779, 0.956, 14.293], [9.209, 6.753, 8.688], [0.376, 6.528, 6.87], [5.028, 0.92, 8.939], [3.576, 0.662, 12.395], [9.854, 1.72, 9.353], [5.696, 10.062, 8.439], [9.309, 6.097, 7.24], [1.32, 4.409, 7.851], [3.017, 3.4, 11.258], [7.668, 10.467, 22.724], [10.168, 7.879, 15.718], [2.415, 2.731, 24.489], [5.919, 4.103, 23.014], [6.582, 3.995, 13.692], [0.65, 6.313, 18.944], [4.17, 6.686, 24.117], [2.365, 9.133, 20.85], [2.418, 4.101, 23.016], [5.877, 9.359, 15.905], [9.418, 9.353, 23.016], [2.47, 1.259, 20.654], [5.921, 5.541, 24.54], [7.937, 2.336, 20.483], [0.54, 7.838, 20.398], [7.667, 7.941, 22.532], [0.67, 6.688, 24.117], [0.665, 7.94, 22.532], [9.418, 7.982, 24.49], [4.196, 9.15, 18.918], [2.464, 10.315, 19.109], [5.92, 10.791, 24.539], [2.373, 5.154, 19.222], [2.407, 6.578, 20.653], [7.598, 5.886, 18.959], [9.349, 3.848, 20.848], [2.415, 7.981, 24.492], [7.86, 2.513, 15.319], [2.417, 9.352, 23.018], [7.67, 6.688, 24.116], [4.163, 7.94, 22.533], [7.307, 8.971, 18.962], [0.668, 1.438, 24.114], [0.668, 10.466, 22.726], [0.683, 2.415, 20.422], [2.082, 10.745, 16.861], [7.645, 8.17, 16.467], [9.439, 6.43, 20.641], [0.664, 2.69, 22.53], [5.791, 9.181, 20.884], [0.995, 1.319, 18.663], [9.484, 5.079, 19.051], [7.776, 7.568, 20.466], [9.418, 10.791, 24.54], [4.162, 2.69, 22.53], [5.77, 5.102, 19.21], [0.67, 5.217, 22.727], [2.419, 10.79, 24.54], [2.469, 3.818, 20.892], [5.916, 2.733, 24.485], [4.174, 6.289, 18.825], [4.143, 7.703, 20.422], [2.421, 5.54, 24.541], [4.169, 1.439, 24.115], [9.416, 2.733, 24.486], [4.169, 5.216, 22.726], [5.916, 7.982, 24.488], [9.419, 4.104, 23.014], [5.982, 3.728, 17.546], [7.669, 1.439, 24.113], [4.168, 10.466, 22.726], [6.146, 1.279, 20.194], [5.922, 3.81, 20.779], [5.918, 9.354, 23.015], [4.141, 2.429, 20.453], [7.664, 2.692, 22.529], [2.264, 8.167, 16.192], [8.754, 1.856, 16.963], [9.42, 5.541, 24.54], [9.397, 8.942, 20.922], [7.669, 5.218, 22.724], [5.892, 6.624, 20.669], [9.504, 1.267, 20.569], [4.205, 10.0, 15.056], [8.78, 10.157, 12.537], [2.457, 9.904, 15.161], [8.612, 6.599, 15.639], [4.385, 2.542, 17.298], [0.686, 7.392, 17.161], [10.552, 2.168, 16.374], [8.107, 4.91, 11.447], [5.751, 10.21, 19.235], [9.519, 8.013, 18.325], [6.152, 10.556, 17.408], [6.076, 4.053, 15.638], [3.476, 6.502, 15.849], [8.872, 10.449, 17.329], [4.459, 4.897, 15.692], [2.124, 5.854, 17.075], [4.143, 1.171, 18.689], [7.732, 2.761, 13.52], [4.951, 7.577, 16.098], [2.585, 2.809, 16.943], [3.994, 3.754, 18.937], [7.128, 10.029, 14.534], [8.443, 3.01, 18.549], [0.706, 3.862, 19.004]]}, "run_times": ["melt and quench of 2 cells with the learned potential PET-MAD, 64 runs (169 atoms): 2,472 to 5,498 s each on 4 vCPUs (AMD EPYC, Intel Xeon).", "r²SCAN relaxation, 127 runs (169 atoms): 113 to 826 s each on 16 vCPUs (AMD EPYC, Intel Xeon).", "HSE06 single point, 4 runs (169 atoms): 507 to 950 s each on 16 vCPUs (AMD EPYC, Intel Xeon)."]}